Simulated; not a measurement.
{"formula": "MoF4", "space_group": "P1", "property": "magnetic ground state among collinear orders", "method": {"name": "r²SCAN+U+rVV10 (U = 2.7 eV on Mo)", "program": "dft", "known_error": "On oxides and halides with a U in our tests, it told rightly whether a magnet has a net moment or is an antiferromagnet in 158 of 184, missed measured ordered moments by 0.3 μB on average, and gave an order to 10 of 11 that really have none. Its competing phases and elements may have used one too. Put on one zero, their energies agreed within 0.13 meV per atom in nine of ten, but about one magnetic run in fifty ended in another state."}, "notes": ["The moments are spins alone, and a site's is that within a sphere whose radius is about 0.4 of its atom's shortest bond. That holds only a third to three quarters of a 4d or 5d ion's spin.", "A label such as Mo1 counts that element's sites, in the structure's order."], "caution": "Some of these results are doubtful; see the notes after them.", "structure": {"cell": {"a": 4.915, "b": 5.225, "c": 5.574, "alpha": 117.47, "beta": 102.42, "gamma": 90.01}, "sites": [["Mo", "1a", 0, 0, 0], ["Mo", "1a", 0.4451, 0.5024, 0.0048], ["F", "1a", 0.1661, 0.6352, 0.7659], ["F", "1a", 0.1656, 0.136, 0.7656], ["F", "1a", 0.2741, 0.3773, 0.2508], ["F", "1a", 0.287, 0.8777, 0.251], ["F", "1a", 0.6153, 0.3559, 0.7105], ["F", "1a", 0.6915, 0.8492, 0.6977], ["F", "1a", 0.7554, 0.3244, 0.1664], ["F", "1a", 0.7676, 0.8293, 0.1669]], "relaxed_in": "r²SCAN+U+rVV10 (U = 2.7 eV on Mo)", "starting_structure": "a calculated one from the Materials Project"}, "values": {"magnetic_order": "antiferromagnetic", "kind_of_order_is_decided_in_this_method": true, "net_moment_μB_per_formula_unit": 0.0, "site_moments_μB": {"Mo1": [1.0, -1.0], "Mo2": [1.0, -1.0], "F1": [0.03, -0.03], "F2": [0.03, -0.03]}, "list_of_orders": [{"order": "the ground state's order (spins opposed in none of the Mo1–Mo2 pairs at 3.40 Å, all at 3.77 Å and none at 4.93 Å)", "energy_meV_per_magnetic_atom": -7.1}, {"order": "spins opposed in none of the Mo1–Mo2 pairs at 3.40 Å, all at 3.77 Å and all at 4.93 Å", "energy_meV_per_magnetic_atom": -7.0}, {"order": "spins opposed in all of the Mo1–Mo2 pairs at 3.40 Å, all at 3.77 Å and all at 4.93 Å", "energy_meV_per_magnetic_atom": -2.7}, {"order": "spins opposed in all of the Mo1–Mo2 pairs at 3.40 Å, all at 3.77 Å and none at 4.93 Å", "energy_meV_per_magnetic_atom": -2.5}, {"order": "parallel spins", "energy_meV_per_magnetic_atom": 0}]}, "ground_state": {"method": "r²SCAN+U+rVV10", "program": "dft", "energy_above_hull_meV_per_atom": 22}, "notes_on_the_results": {"notes": ["By their coarse meshes of k-points, the list's energies can be several meV off.", "The crystal's relaxation moved far from the starting structure.", "The crystal's structure is within 0.1 Å of space group Cm.", "Another structure of this formula, one built by analogy with a form of CrF₄, in space group C2/c, lies 8 meV per atom below the crystal.", "Spins are parallel out to 3.40 Å, and opposed in all of the Mo1–Mo2 pairs at 3.78 Å and in all of the Mo1–Mo1 pairs at 4.92 Å. The spins form (100) layers 2.1 to 2.6 Å apart, two up and two down.", "This is the lowest state found from 22 collinear starts. The list's distances and energies, per Mo, are from rougher runs with fewer k-points, on the structure relaxed from parallel spins. With the two compared states relaxed and with the full k-points, this state lies 8.7 meV per Mo below parallel spins. The list leaves out further states, from −1.8 up.", "The electrons with a U may settle in several states, and this is the lowest that a search found in this cell.", "The gap in r²SCAN+U+rVV10 may be too narrow, but a U on Mo or W can also open a gap in a crystal that is really a metal.", "A U works against bonds between atoms of Mo or W, and favours moments in their place: in our tests with r²SCAN, it removed the pairs of MoO₂'s measured structure, and took the real La₂Mo₂O₇ from 9 to 67 meV per atom above the hull. Here such atoms have moments and lie near enough to bond, so those moments, the structure and any gap may be false, and the crystal may seem more stable than it is."]}}